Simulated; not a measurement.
{"formula": "Sr6Co3FeO12", "space_group": "C2", "property": "effective masses", "method": {"name": "r²SCAN+U without spin–orbit coupling or phonons, as the bare bands' conductivity masses, averaged over each edge's carriers at 300 K", "program": "The DFT code and BoltzTraP2 26.3.1"}, "notes": ["A carrier's mass is the harmonic mean over directions.", "The distance to the next band is the least at one k-point, among the states within 0.1 eV of the edge.", "A density-of-states mass is that of one band with both spins which would hold as many carriers.", "The moments are held in their order, which a real crystal may have lost at 300 K. Another order, even of nearly the same energy, can halve or double a heavy mass.", "Values are capped at 50 mₑ. A heavier mass is only rough, and the interpolation's noise can make it far too light.", "These masses can depend strongly on the U, and with the same U two codes differed by a quarter in one of our tests. Real carriers in such a crystal may hop as small polarons, which are left out.", "Coordinates of k are in the reciprocal axes of the conventional cell.", "The remaining notes are on the crystal's structure and ground state.", "In our tests on oxides, the gap in r²SCAN with a U missed measured ones by 0.5 eV on average, and was about as often too wide as too narrow.", "r²SCAN+U can choose the wrong magnetic order, or give one to a crystal that really has none.", "With a U, an order of the d orbitals can distort a crystal far more than it really does."], "caution": "Some of these results are doubtful; see the notes after them.", "values": {"electron_mass_mₑ": 21, "electron_masses_by_direction_mₑ": {"at 6° from [10−1]": 15, "at 15° from [101]": 18, "along b": "over 50"}, "electron_density_of_states_mass_mₑ": 7.5, "effective_density_of_conduction_states_at_300_K_per_cm3": 5.2e+20, "conduction_bottom_at": "zone-boundary point k = (0, 1, 0)", "distance_to_the_next_conduction_band_of_its_spin_eV": 0.41, "distance_to_the_conduction_bottom_of_the_other_spin_eV": 0.15, "hole_mass_mₑ": 5.0, "hole_masses_by_direction_mₑ": {"along b": 3.1, "along a": 4.0, "normal to the ab plane": 46}, "hole_density_of_states_mass_mₑ": 4.5, "effective_density_of_valence_states_at_300_K_per_cm3": 2.4e+20, "valence_top_at": "zone-boundary point k = (0, 1, 0)", "distance_to_the_next_valence_band_of_its_spin_eV": 0.01, "distance_to_the_valence_top_of_the_other_spin_eV": 0.25}, "structure": {"cell": {"a": 9.361, "b": 9.589, "c": 6.425, "beta": 95.77}, "sites": [["Sr", "2a", 0, 0, 0], ["Sr", "2b", 0, 0.2367, 0.5], ["Sr", "4c", 0.1841, 0.5537, 0.6312], ["Sr", "4c", 0.1844, 0.682, 0.1302], ["Co", "2a", 0, 0.3767, 0], ["Co", "4c", 0.2494, 0.866, 0.7507], ["Fe", "2b", 0, 0.8656, 0.5], ["O", "4c", 0.0442, 0.7689, 0.7689], ["O", "4c", 0.0447, 0.4646, 0.2655], ["O", "4c", 0.127, 0.0235, 0.649], ["O", "4c", 0.1271, 0.2104, 0.1557], ["O", "4c", 0.2279, 0.8056, 0.4712], ["O", "4c", 0.2303, 0.4284, 0.9722]], "relaxed_in": "r²SCAN+U (U = 2.3 eV on Co and 2.5 eV on Fe)", "starting_structure": "a guess, made by putting other elements into another crystal's structure, and relaxing or resizing it with learned potentials"}, "ground_state": {"method": "r²SCAN+U", "program": "dft", "energy_above_hull_meV_per_atom": 52, "magnetic_order": "ferromagnetic", "kind_of_order_is_decided_in_this_method": false}, "notes_on_the_results": {"notes": ["Electrons, whose edge lies at the zone-boundary point k = (0, 1, 0): 14.8 mₑ at 6° from [10−1], 17.7 at 15° from [101] and 56 along b, with a harmonic mean of 21.1. Their density-of-states mass, that of one band with both spins which would hold as many carriers as all their valleys do, is 7.51 mₑ. At the edge's own wavevector, the next band of its spin lies 0.52 eV higher. Among the states within 0.1 eV of the edge, that vertical distance falls to about 0.41 eV. The other spin's edge lies about 0.15 eV higher.", "The gap of these bands, 1.16 eV, is well under HSE06's, 2.69, but HSE06 can overstate the gaps of such compounds, so either may be the nearer.", "The remaining notes are on the crystal's structure and ground state.", "The crystal's relaxation began in space group R32 with 22 atoms in the primitive cell, and didn't keep that symmetry.", "The crystal lies 52 meV per atom above another structure of this formula, one built by analogy with a form of Ca₆Co₃FeO₁₂, in space group R32.", "The magnetic order is undecided, since the lowest states are too close to rank with confidence.", "The gap depends on the order: in r²SCAN+U and on the same k-points, another state, with opposed spins and no net moment, has a gap that is 0.10 eV wider."], "on_the_method": {"known_error": "We have no test on magnets or on bands as narrow as its electrons' and holes', whose masses depend strongly on the functional and the U, and whose real carriers often hop as small polarons."}}, "run_times": {"this_property": ["r²SCAN+U single point with band energies, 4 runs (22 atoms, 144 k-points, spin-polarised): from 62 s (bands at 55 k-points) to 3.9 min (bands at 320 k-points) on 16 vCPUs (AMD EPYC), summing to 10 min.", "BoltzTraP2, band interpolation and Boltzmann transport (22 atoms, 8 bands, 314 irreducible k-points): 6 s on 4 vCPUs (AMD EPYC).", "Together these used 2.7 vCPU-hours."]}}